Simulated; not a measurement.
{"formula": "BaSrO2", "space_group": "R-3m", "property": "effective masses", "method": {"name": "r²SCAN without spin–orbit coupling or phonons, as the bare bands' conductivity masses, averaged over each edge's carriers at 300 K", "program": "The DFT code and BoltzTraP2 26.3.1", "known_error": "In our tests against HSE06 with spin–orbit coupling, r²SCAN's mean masses were 8% off for the electrons of 12 semiconductors and 13% off for the holes of nine, which were mostly too light."}, "notes": ["A carrier's mass is the harmonic mean over directions.", "The distance to the next band is the least at one k-point, among the states within 0.1 eV of the edge.", "Coordinates of k are in the reciprocal axes of the conventional cell.", "The remaining notes are on the crystal's structure and ground state.", "The gap in r²SCAN is typically 20 to 30% too narrow, by our tests."], "caution": "The crystal's structure or ground state is in some doubt; see the notes after the results.", "values": {"electron_mass_mₑ": 0.53, "electron_masses_by_direction_mₑ": {"in the ab plane": 0.51, "along c": 0.56}, "electron_density_of_states_mass_mₑ": 1.2, "effective_density_of_conduction_states_at_300_K_per_cm3": 3.4e+19, "conduction_bottom_at": "zone-boundary point k = (0, 0.5, 1)", "distance_to_the_next_conduction_band_eV": 3.23, "hole_mass_mₑ": 1.9, "hole_masses_by_direction_mₑ": {"in the ab plane": 1.9, "along c": 1.9}, "hole_density_of_states_mass_mₑ": 6.7, "effective_density_of_valence_states_at_300_K_per_cm3": 4.3e+20, "valence_top_at": "zone-boundary point k = (0, 0.5, 1)", "distance_to_the_next_valence_band_eV": 0.0}, "structure": {"cell": {"a": 3.775, "c": 18.623}, "sites": [["Ba", "3a", 0, 0, 0], ["Sr", "3b", 0, 0, 0.5], ["O", "6c", 0, 0, 0.2448]], "relaxed_in": "r²SCAN", "starting_structure": "a calculated one from the Materials Project"}, "ground_state": {"method": "r²SCAN", "program": "dft", "energy_above_hull_meV_per_atom": 23, "magnetic_order": "none"}, "notes_on_the_results": {"notes": ["The remaining notes are on the crystal's structure and ground state.", "Learned potentials relaxed some other structures of this formula and put them higher, and DFT didn't calculate them, so one may still be lower."]}, "run_times": {"this_property": ["r²SCAN single point with band energies, 5 runs (4 atoms, 108 k-points): from 2 s (bands at 98 k-points) to 7 s (bands at 320 k-points) on 4 vCPUs (AMD EPYC), summing to 23 s.", "BoltzTraP2, band interpolation and Boltzmann transport (4 atoms, 4 bands, 607 irreducible k-points): 8 s on 4 vCPUs (AMD EPYC).", "Together these used 2.1 vCPU-minutes."]}}